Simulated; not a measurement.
{"formula": "LaTiSbO6", "space_group": "P-31c", "property": "Bader charges", "method": {"name": "r²SCAN, with Bader's analysis of the density", "program": "our DFT code", "known_error": "In our tests on over 100 crystals, our DFT code's and VASP's mean charges of an element differed by 0.01 e in the median, and by about 0.3 e at most, in perchlorates, where our DFT code's match a calculation with all the electrons."}, "notes": ["A Bader charge is not an oxidation state: in a salt it's usually smaller, and in an alloy it also counts how the atoms share the space.", "Our own script averages the atoms' charges, and gives any maximum of the density on a bond between two like atoms of a non-metal or metalloid to those atoms.", "The values leave out spin–orbit coupling.", "The remaining notes are on the crystal's structure and ground state.", "In a wide-gap oxide of Ti, V, Nb, Ta, Mo or W, the gap in r²SCAN is typically 0 to 15% below the measured edge of absorption, by our tests."], "caution": "The crystal's structure or ground state is in some doubt; see the notes after the results.", "structure": {"cell": {"a": 5.226, "c": 10.372}, "sites": [["La", "2b", 0, 0, 0], ["Ti", "2c", "1/3", "2/3", 0.25], ["Sb", "2d", "2/3", "1/3", 0.25], ["O", "12i", 0.002, 0.3754, 0.1445]], "relaxed_in": "r²SCAN", "starting_structure": "a calculated one from the Alexandria database"}, "values": {"mean_charges_e": {"La": 2.32, "Ti": 2.36, "Sb": 3.07, "O": -1.29}, "mean_basin_volumes_Å3": {"La": 19.3, "Ti": 6.8, "Sb": 8.9, "O": 14.6}}, "ground_state": {"method": "r²SCAN", "program": "our DFT code", "energy_above_hull_meV_per_atom": 8, "magnetic_order": "none"}, "notes_on_the_results": {"notes": ["The remaining notes are on the crystal's structure and ground state.", "The crystal lies 8 meV per atom above another structure of this formula, one built by analogy with a form of LaTiTaO₆, in space group Pna2_1."]}, "run_times": {"this_property": ["Our DFT code, r²SCAN single point with Bader charges (18 atoms, 196 k-points): 20 s on 4 vCPUs (AMD EPYC)."]}}